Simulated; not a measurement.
{"formula": "Ta8Mn", "space_group": "I4/mmm", "property": "magnetic ordering temperature, exchange couplings and magnons", "method": {"name": "r²SCAN linear response, with a classical Monte Carlo", "program": "The DFT code and UppASD 6.0.2"}, "notes": ["The spins are turned slightly, with all the electrons free to relax, and the energy is mapped on E = −Σ J e·e over pairs of unit vectors, so a positive J favours parallel spins.", "The model leaves out anisotropy, which can hold a collinear order against a small gain.", "The Curie–Weiss temperature is much rougher than an ordering temperature, and can have the wrong sign where couplings compete.", "A coupling's neighbours are the number of such pairs that an atom of its first site has, on average.", "An element's sites are numbered as they come in the structure.", "The values leave out spin–orbit coupling.", "The remaining notes are on the crystal's structure and ground state.", "r²SCAN can give a metal moments that are too large, or that the real one lacks, and can choose the wrong order."], "caution": "Some of these results are doubtful; see the notes after them.", "values": {"curie_temperature_K": null, "mean_field_temperature_K": null, "curie_weiss_temperature_K": 585, "model_keeps_the_order": false, "magnon_bandwidth_meV": null, "mean_spins_with_what_they_induce_μB": {"Mn": 1.79}, "chief_couplings": [{"pair": "Mn–Mn", "distance_Å": 3.32, "neighbours": 2, "J_meV": 67.7}, {"pair": "Mn–Mn", "distance_Å": 6.65, "neighbours": 2, "J_meV": 4.0}, {"pair": "Mn–Mn", "distance_Å": 7.08, "neighbours": 8, "J_meV": -1.5}, {"pair": "Mn–Mn", "distance_Å": 8.5, "neighbours": 8, "J_meV": 2.5}, {"pair": "Mn–Mn", "distance_Å": 9.73, "neighbours": 4, "J_meV": -2.5}]}, "structure": {"cell": {"a": 9.731, "c": 3.324}, "sites": [["Ta", "8h", 0.3359, 0.3359, 0], ["Ta", "8i", 0.3311, 0, 0], ["Mn", "2a", 0, 0, 0]], "relaxed_in": "r²SCAN", "starting_structure": "a calculated one from the Alexandria database"}, "ground_state": {"method": "r²SCAN", "program": "dft", "energy_above_hull_meV_per_atom": 62, "magnetic_order": "ferromagnetic"}, "notes_on_the_results": {"notes": ["In this calculation it is a metal. The moment on Ta1 (0.22 μB) counts as induced, and not as a spin. Induced moments are by Hirshfeld's partitioning.", "All of one atom's couplings add up to: Mn +151 meV. The model fades them out between 12 and 24 Å, and each sum is of the faded ones, though the chief couplings are given whole.", "Cooled in UppASD, the model ends in a spiral or canted state, 3.4 meV per spin below this order. That gain is 4.3% of the cooled state's energy. In that state the Mn–Mn pairs at 8.50 Å that are parallel in this order have a mean cosine of +0.31, and the Mn–Mn pairs at 9.73 Å that are parallel in this order have a mean cosine of −0.38.", "In a classical Monte Carlo (UppASD) the cooled state orders at 143 K, against 611 K in mean field. Since that state isn't the collinear order that was calculated, neither of its temperatures is given as a value. Couplings from small turns may not hold so far from the calculated order, so they suggest only that turning some spins would lower it. In one direction its order has next to no stiffness, since its layers or chains are hardly coupled or since couplings cancel, and a lone layer or chain of such spins never quite orders. So the Monte Carlo's figure is only an estimate: the temperature at which the order spreads across the finite sample that was simulated, or across one of its layers. Whether and where the real crystal orders would depend on its anisotropy and on quantum fluctuations, which are left out.", "The response is on a k-mesh of 648 points, with a smearing of 0.1 eV.", "A metal's distant couplings converge slowly. In our test on 142 metals of up to 16 atoms, by the force theorem, a k-mesh 1.5 times as fine, with the couplings faded out by 36 Å, changed the mean-field temperature by a median 1%. It changed those stiffnesses and magnon speeds that we would give as values by a median 3%, and one in ten by over 14%, and it reversed the order's stability against small turns in 9 of the metals."]}, "run_times": {"this_property": ["r²SCAN single point (9 atoms, 96 k-points, spin-polarised, light settings): 10 s on 4 vCPUs (AMD EPYC).", "r²SCAN single point with exchange couplings (9 atoms, 648 k-points, spin-polarised): 18 min on 8 vCPUs (Intel Xeon).", "UppASD, classical Heisenberg Monte Carlo temperature scan with the model's ground state (1 spin and 193 couplings per cell, supercells of some thousands of spins): 7.7 min on 2 vCPUs (AMD EPYC).", "UppASD, classical Heisenberg Monte Carlo temperature scan with the model's ground state, repeated with runs 16 times as long (1 spin and 193 couplings per cell, supercells of some thousands of spins): 11 min on 16 vCPUs (AMD EPYC).", "Together these used 5.7 vCPU-hours."]}}